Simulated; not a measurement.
{"material": "amorphous As₂₂Se₄₉S₂₉", "nominal_atomic_percent": {"As": 22.0, "S": 29.0, "Se": 49.0}, "how_its_cells_were_made": "A learned potential (a NEP) cooled 6 melts of about 100 atoms (starting temperature 1200 K) at 0.7 K/ps, under 0.3 GPa, and another, PET-MAD, annealed them. VASP, in r²SCAN+rVV10 without spin, then relaxed each glass's atoms and volume at 0 K. The melts were cooled under a load, which was chosen to bring six trial glasses near their measured densities. So fast a quench leaves more disorder than a real glass has, and the composition may really crystallise or unmix.", "cell": "Number 3 of 6. One cell's values scatter about the glass's.", "atoms_in_the_cell": {"As": 22, "S": 29, "Se": 49}, "structure": {"method": "A learned potential's quench, last relaxed in r²SCAN+rVV10 by our DFT code.", "cubic_cell_side_angstrom": 14.178, "positions_angstrom": {"As": [[11.12, 8.4, 9.74], [12.44, 2.29, 6.27], [0.37, 11.72, 12.23], [2.45, 8.81, 8.72], [1.84, 10.07, 4.41], [1.69, 5.25, 13.56], [1.34, 12.32, 8.78], [7.2, 6.0, 3.57], [9.52, 10.44, 3.57], [3.6, 0.63, 5.35], [12.48, 11.67, 3.44], [5.47, 6.95, 13.24], [5.89, 10.42, 12.73], [3.15, 8.85, 1.24], [6.45, 0.01, 6.72], [10.95, 2.01, 9.42], [11.97, 13.26, 7.35], [6.76, 7.32, 6.66], [13.68, 6.4, 1.85], [8.52, 10.98, 10.15], [0.05, 4.8, 4.59], [14.06, 1.96, 13.43]], "S": [[0.88, 4.7, 2.45], [11.08, 11.07, 5.13], [0.31, 11.0, 0.19], [9.74, 9.81, 8.61], [8.85, 2.43, 1.27], [1.68, 14.08, 4.13], [11.73, 0.31, 5.44], [4.8, 10.21, 2.05], [1.44, 3.57, 7.41], [0.56, 7.12, 14.15], [10.35, 6.44, 1.9], [3.72, 10.17, 11.92], [2.17, 2.02, 10.75], [8.34, 12.36, 3.13], [0.29, 9.72, 11.25], [6.85, 3.19, 8.61], [1.73, 1.04, 2.49], [0.79, 0.81, 11.56], [10.0, 6.43, 9.63], [7.67, 12.99, 13.72], [12.68, 0.64, 8.86], [1.7, 7.79, 6.71], [9.85, 13.66, 2.56], [2.61, 6.21, 11.7], [6.36, 7.85, 4.46], [11.13, 10.71, 1.89], [9.16, 0.56, 9.64], [4.46, 5.35, 11.94], [1.46, 3.18, 5.43]], "Se": [[6.37, 12.67, 11.96], [5.23, 14.12, 8.83], [6.42, 14.02, 1.03], [3.32, 1.99, 14.04], [4.94, 1.4, 3.56], [3.22, 11.56, 2.81], [11.72, 1.68, 12.84], [4.83, 2.27, 8.6], [7.4, 10.74, 5.73], [2.65, 13.84, 0.83], [0.3, 13.04, 0.91], [12.13, 5.74, 7.44], [3.21, 4.94, 7.94], [7.14, 5.45, 14.12], [9.08, 5.58, 5.15], [7.53, 3.6, 10.64], [3.17, 11.02, 7.94], [11.66, 12.23, 11.88], [6.05, 9.42, 7.51], [13.83, 10.67, 9.32], [9.16, 1.49, 3.22], [0.05, 12.51, 6.72], [10.3, 2.89, 7.25], [11.45, 5.43, 10.93], [6.0, 4.39, 4.92], [7.23, 9.18, 11.13], [2.87, 12.21, 12.08], [5.04, 12.85, 5.29], [4.52, 7.87, 9.14], [9.78, 7.89, 0.2], [9.87, 10.71, 12.14], [9.16, 7.58, 6.35], [11.8, 5.15, 0.9], [6.72, 2.13, 0.58], [11.22, 13.74, 13.69], [13.15, 4.71, 9.24], [4.22, 6.68, 1.08], [7.96, 8.79, 1.12], [4.07, 1.61, 11.93], [12.28, 3.39, 4.14], [13.95, 4.13, 12.49], [4.39, 3.67, 3.35], [12.69, 7.99, 7.85], [8.27, 1.43, 11.44], [13.93, 9.74, 3.32], [8.89, 6.06, 12.8], [2.51, 8.0, 3.44], [3.28, 6.37, 6.13], [8.18, 12.52, 7.0]]}}, "density": {"method": "The volume that VASP's r²SCAN+rVV10 gave after the learned potential's quench.", "known_error": "It was about 4% under the measured density in 32 chalcogenide glasses and films.", "g_per_cm3": 3.76}, "thermal_conductivity": {"method": "Calculated by the harmonic theory of Allen and Feldman, in r²SCAN+rVV10 without spin, by our plane-wave PAW DFT code. That relaxed the cell's atoms again at its volume, to 0.003 eV/Å, and found its force constants by perturbation theory, at 300 eV and Γ. They were interpolated to 4×4×4 wavevectors. The long-ranged forces of the Born charges are left out in this cell, where the filled and empty levels at that k-point, which may be a defect's, lie within 0.5 eV, and the levels there are smeared by 0.05 eV. A mode's diffusivity sums its couplings to the others by the heat flux, and we gave that sum's delta function a Gaussian's standard deviation of 0.44 meV, which is four spacings of the lower half of the modes. The modes have Bose–Einstein statistics, and the structure is frozen at every temperature. Anharmonicity, the long free paths of sound waves, any electrons' heat and a film's interfaces are left out.", "known_error": "It usually reads low, and it failed its check on changes. For about 35 chalcogenide glasses and films at room temperature, it gave a median of about 0.75 of the measured value, and 0.6 to 1.15 for eight in ten. Most bulk selenides read about 0.7, as did Ge₂Sb₂Te₅, the best-measured film, while one laboratory's films and two Te-rich glasses mostly read high. It followed the changes among bulk Ge–Ga–Se glasses, but among like tellurides it did worse than assuming none. Other temperatures are unchecked, and many such glasses soften or crystallise below 600 K.", "cautions": ["Some of these results are doubtful; see the notes after them."], "at_300_k_w_per_m_k": 0.145, "along_x_y_and_z_at_300_k_w_per_m_k": [0.164, 0.138, 0.132], "by_temperature_w_per_m_k": {"100 K": 0.134, "150 K": 0.14, "200 K": 0.143, "250 K": 0.144, "300 K": 0.145, "400 K": 0.146, "500 K": 0.146, "600 K": 0.146}, "notes_on_the_results": {"cautions": ["In this cell, some interpolated modes away from Γ are imaginary, and are left out."]}}, "run_times": ["r²SCAN+rVV10 relaxation, perturbation theory and Allen–Feldman sums in our DFT code (100 atoms): 902 s on 16 vCPUs (AMD EPYC)."]}